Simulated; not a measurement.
{"formula": "AlSb", "space_group": "F-43m", "property": "the elastic constants, and the bulk, shear and Young's moduli", "method": {"name": "small strains, starting from the crystal as relaxed in revTPSS", "program": "VASP 6.6.1", "run_in": "revTPSS", "as_run": ["VASP strained the relaxed crystal, in revTPSS."], "in_general": "The cell is strained slightly along each independent direction, its atoms are relaxed, and the elastic constants are read from the stresses, in the ground state's own method and magnetic order. The moduli are Hill's means for a dense polycrystal at 0 K. They say how a perfect crystal gives at first, and nothing of when it yields or breaks. Our DFT code, VASP or ABINIT gives the forces and stresses, and our own scripts fit the constants to them. Outside our DFT code they also relax the atoms, and they correct VASP's stress for its cutoff."}, "notes": ["VASP strained the relaxed crystal, in revTPSS."], "values": {"bulk_modulus_in_GPa": 54, "shear_modulus_in_GPa": 30, "Young's_modulus_in_GPa": 75}, "structure": {"cell": {"a": 6.174}, "sites": [["Al", "4a", 0, 0, 0], ["Sb", "4c", 0.25, 0.25, 0.25]], "relaxed_in": "revTPSS", "starting_structure": "a measured one from the Crystallography Open Database"}, "notes_on_the_results": {"notes": ["Elastic constants in GPa (atoms relaxed under strains of about 1%): C₁₁ = 80.9, C₁₂ = 40.0, C₄₄ = 37.9.", "A polycrystal, by Hill's mean: bulk modulus 53.6 GPa, shear modulus 29.6 GPa, Young's modulus 75.0 GPa, Poisson's ratio 0.27."]}, "run_times": {"this_calculation": ["The learned potential PET-OMat, finite-difference Hessian to precondition DFT's relaxation for the elastic constants, 2 runs (2 atoms): 14 to 15 s each on 4 vCPUs (Intel Xeon).", "VASP, revTPSS relaxation in a fixed cell for the elastic constants, 2 runs (2 atoms, 7×7×7 k-mesh): 2.4 min (2 steps) and 2.9 min (3 steps) on 4 vCPUs (AMD EPYC).", "Together these used 23 vCPU-minutes."]}}